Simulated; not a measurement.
{"formula": "Ag2PbBiF8", "space_group": "P-1", "property": "band gap", "method": {"name": "HSE06, without phonons or spin–orbit coupling", "program": "dft", "known_error": "In our tests HSE06 and r²SCAN disagreed on which magnets are half-metals, as on Co₂MnSi and Co₂FeSi, and we have no test of one spin's gap against measurement."}, "notes": ["HSE06 exaggerates a metal's splitting of the spins, and can make a half-metal of one that really has no such gap, or no moments.", "The calculation keeps the crystal's symmetry, so it could miss a gap that needs orbitals or charges to order, or atoms to pair.", "The remaining notes are on the crystal's structure and ground state.", "Without a U, r²SCAN can turn an insulating oxide or halide with moments into a metal.", "r²SCAN can give a metal moments that are too large, or that the real one lacks, and can choose the wrong order."], "values": {"band_gap_eV": 0.0, "gap_of_one_spin_eV": 4.51, "sizes_of_the_largest_moments_within_atomic_spheres_μB": {"Ag": 0.34}}, "structure": {"cell": {"a": 4.062, "b": 5.643, "c": 8.095, "alpha": 85.46, "beta": 90.11, "gamma": 86}, "sites": [["Ag", "2i", 0.4889, 0.494, 0.2466], ["Pb", "1a", 0, 0, 0], ["Bi", "1b", 0, 0, 0.5], ["F", "2i", 0.0386, 0.7556, 0.749], ["F", "2i", 0.0404, 0.7499, 0.2853], ["F", "2i", 0.4708, 0.2337, 0.4767], ["F", "2i", 0.4694, 0.2603, 0.9764]], "relaxed_in": "r²SCAN", "starting_structure": "a calculated one from the Alexandria database"}, "ground_state": {"method": "r²SCAN", "program": "dft", "energy_above_hull_meV_per_atom": 38, "band_gap_eV": 0.0, "band_gap_with_spin_orbit_eV": 0.0, "magnetic_order": "ferromagnetic"}, "notes_on_the_results": {"notes": ["The bands touch, cross or nearly do, so any gap is under 0.05 eV.", "The band edges aren't followed once the gap has closed, so how far the bands overlap or have crossed is unknown.", "It is a half-metal in HSE06: the majority spin has a gap of 4.51 eV, with the Fermi level about 1.0 eV above the gap's lower edge.", "In r²SCAN it is a half-metal too.", "The remaining notes are on the crystal's structure and ground state.", "The ground state's Fermi level lies about 0.1 eV below a gap of about 2.9 eV, with 1 hole between them for every 12 atoms."]}, "run_times": {"this_property": ["HSE06 single point with band energies, 2 runs (12 atoms, 84 k-points, bands at 12 k-points, spin-polarised): 41 s to 2.4 min each on 16 vCPUs.", "PBEsol+U single point, 2 runs (12 atoms, 18 k-points, spin-polarised): 9 to 10 s each on 4 vCPUs (Intel Xeon).", "PBEsol+U search for the lowest filling of the orbitals (12 atoms, 18 k-points, spin-polarised, light settings): 80 s on 4 vCPUs (Intel Xeon).", "Together these used 56 vCPU-minutes."]}}